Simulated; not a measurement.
{"formula": "Cs3Ce3YS8", "space_group": "R-3m", "property": "relaxed structure and formation energy", "method": {"name": "r²SCAN+rVV10", "program": "dft", "known_error": "On compounds with a large volume per atom in our tests, it missed measured formation enthalpies by 0.06 eV per atom and volumes by 1.7% on average. Its competing phases and elements may have used any of our builds. Put on one zero, their energies agreed within 0.13 meV per atom in nine of ten, but about one magnetic run in fifty ended in another state."}, "notes": ["A learned potential took the relaxation's first steps, and DFT finished it. No distortion of lower symmetry was looked for, except any that an order of spins or orbitals brings, so the crystal may be unstable against one.", "The hull is built from a list of measured and predicted phases of these elements, in the same method. Most of those were relaxed by a learned potential and then loosely by DFT, which in a few left the potential's cell as it was.", "In our tests the cohesive energies of 22 transition metals missed by 0.4 eV per atom on average, and a compound carries its elements' errors in proportion.", "The states at the Fermi level are averaged over about 0.1 eV.", "A label such as S1 counts that element's sites, in the structure's order.", "The formation energy is relative to bcc Cs, fcc Ce, hcp Y (ferromagnetic in r²SCAN+rVV10, unlike the real metal; the moments lower that metal by about 40 meV per Y atom) and orthorhombic S₈.", "Our list of phases has no other structure of this formula, so none was compared.", "r²SCAN leaves the 4f electron of trivalent Ce at the Fermi level, which can make an insulator a metal. A partly filled 4f shell has several states in r²SCAN, and a calculation can end in one that is up to 0.1 eV per atom above the lowest.", "r²SCAN+rVV10 can give a metal moments that are too large, or that the real one lacks, and can choose the wrong order.", "The moment on Ce is the spin alone, without the orbital moment, which opposes the spin and is usually larger."], "caution": "Some of these results are doubtful; see the notes after them.", "values": {"formation_energy_eV_per_atom": -2.129, "energy_above_hull_meV_per_atom": 9, "cohesive_energy_eV_per_atom": 5.08, "band_gap_eV": 0.0, "states_at_fermi_level_per_eV_per_atom": 0.92, "unenhanced_sommerfeld_coefficient_mJ_per_K2_per_mol_of_atoms": 2.18, "density_g_per_cm3": 4.02, "volume_Å3_per_atom": 32.04, "magnetic_order": "ferromagnetic", "kind_of_order_is_decided_in_this_method": false, "net_moment_μB_per_formula_unit": 2.0, "dimensions_of_bonding": 3, "is_polar": false, "nearest_neighbours_Å": {"Y–S": 2.77, "Ce–S": 2.81, "Cs–S": 3.5}, "neighbours": {"Cs": "6 S (2 at 3.50 and 4 at 3.52 Å)", "Ce": "6 S (4 at 2.81 and 2 at 2.82 Å) [CeS₆ octahedron, angles 83 to 97°]", "Y": "6 S at 2.77 Å [YS₆ octahedron, angles 85 to 95°]", "S1": "3 Ce at 2.82 Å and 3 Cs at 3.50 Å", "S2": "1 Y at 2.77 Å, 2 Ce at 2.81 Å and 2 Cs at 3.52 Å"}, "lowest_mixture_of_other_formulas": [{"formula": "CsCeS2", "space_group": "P6_3/mmc", "share_of_atoms": 0.495, "formation_energy_eV_per_atom": -2.132, "structure_is_by_analogy": true}, {"formula": "CsYS2", "space_group": "P6_3/mmc", "share_of_atoms": 0.267, "formation_energy_eV_per_atom": -2.181, "structure_is_by_analogy": true}, {"formula": "Ce3S5", "space_group": "Pnma", "share_of_atoms": 0.152, "formation_energy_eV_per_atom": -2.321, "structure_is_by_analogy": true}, {"formula": "CsCe2S6", "space_group": "Amm2", "share_of_atoms": 0.086, "formation_energy_eV_per_atom": -1.72, "structure_is_by_analogy": true}], "energy_above_that_mixture_meV_per_atom": 9}, "structure": {"cell": {"a": 8.274, "c": 24.319}, "sites": [["Cs", "9d", 0.5, 0, 0.5], ["Ce", "9e", 0.5, 0, 0], ["Y", "3a", 0, 0, 0], ["S", "6c", 0, 0, 0.2717], ["S", "18h", 0.1642, 0.8358, 0.0598]], "relaxed_in": "r²SCAN+rVV10", "before_relaxation": {"source": "a calculated one from the Alexandria database", "space_group": "R-3m", "cell": {"a": 8.342, "c": 24.483}, "sites": [["Cs", "9d", 0.5, 0, 0.5], ["Ce", "9e", 0.5, 0, 0], ["Y", "3a", 0, 0, 0], ["S", "6c", 0, 0, 0.2724], ["S", "18h", 0.1645, 0.8355, 0.0591]]}}, "notes_on_the_results": {"notes": ["Through its 6 S, Ce shares edges with 4 Ce and 2 Y. Through its 6 S, Y shares edges with 6 Ce. That count leaves out Cs.", "The magnetic order is undecided, since the lowest states are too close to rank with confidence.", "The magnetic order is in doubt, since the runs that ranked the orders may have filled the orbitals differently.", "Any gap is under 0.05 eV. Its Fermi level lies less than 0.1 eV above a gap of about 1.3 eV, with 2 electrons between them for every 15 atoms, and less than 0.1 eV below a gap of about 0.7 eV, with 1 hole between them for every 15 atoms."]}, "run_times": {"relaxation_and_ground_state": ["The learned potential PET-MAD, first guess at the structure, which DFT may not use (15 atoms): 11 s on 4 vCPUs (AMD EPYC).", "r²SCAN+rVV10 single point, 2 runs (15 atoms): 19 s (25 k-points, spin-polarised) and 26 s (100 k-points, light settings) on 4 vCPUs (Intel Xeon).", "r²SCAN+rVV10 single point, 7 runs (spin-polarised): from 12 s (15 atoms, 128 k-points, light settings) to 93 s (30 atoms, 64 k-points, light settings) on 16 vCPUs (Intel Xeon), summing to 4.7 min.", "r²SCAN+rVV10 relaxation (15 atoms, 108 k-points, spin-polarised, 4 steps): 24 s on 16 vCPUs (Intel Xeon).", "r²SCAN+rVV10 single point, 3 runs (spin-polarised): from 41 s (15 atoms, 100 k-points, light settings) to 13 min (15 atoms, 200 k-points) on 16 vCPUs (Intel Xeon), summing to 22 min.", "r²SCAN+rVV10 single point with band energies, 3 runs (15 atoms, 200 k-points, spin-polarised): from 28 s (bands at 15 k-points) to 43 s (bands at 65 k-points) on 16 vCPUs (Intel Xeon), summing to 1.8 min.", "Together these used 7.7 vCPU-hours."]}}